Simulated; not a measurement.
{"property": "core-level binding energies and their shifts (XPS)", "surface": "α-cristobalite SiO₂(101) with 4.9 single silanols per nm²", "species": "What this step leaves on the surface.", "step": "Co-reactant's ligand exchange, on α-cristobalite SiO₂(101) with 4.9 single silanols per nm²: first AlCl₃ monomer binds at O–H and loses Cl as HCl; and in this step NH₃ replaces the grafted group's Cl with NH₂, releasing HCl", "equation": "O–AlCl₂* + NH₃ → O–AlCl(NH₂)* + HCl", "notation": "A star marks what is bound to the surface. The atoms before a grafted atom count the surface's hydrogens that its ligands have taken, and it may be bonded to more.", "molecules": ["AlCl₃, aluminium trichloride", "NH₃, ammonia", "HCl, hydrogen chloride"], "structure_from": "r²SCAN+rVV10 in our DFT code relaxed it, after a search with a learned potential. In that functional the step's energy is +0.74 eV, where a negative one is downhill. That doesn't show that the step occurs, and the product may have lower forms.", "series": ["Core levels after a step on several surfaces: first AlCl₃ monomer binds at X–H and loses Cl as HCl; and in this step NH₃ replaces the grafted group's Cl with NH₂, releasing HCl, changing the surface", "Core levels after a step on α-cristobalite SiO₂(101) with 4.9 single silanols per nm²: first MCl₃ binds at O–H and loses Cl as HCl; and in this step NH₃ replaces the grafted group's Cl with NH₂, releasing HCl, changing the central atom M", "Core levels after a step on α-cristobalite SiO₂(101) with 4.9 single silanols per nm²: first AlL₃ binds at O–H and loses L as HL; and in this step NH₃ replaces the grafted group's L with NH₂, releasing HL, changing the ligand L", "Core levels after a step on α-cristobalite SiO₂(101) with 4.9 single silanols per nm²: first AlCl₃ monomer binds at O–H and loses Cl as HCl; and in this step HY replaces the grafted group's Cl with Y, releasing HCl, changing the molecule HY"], "slab": "The slab was cut from the bulk crystal, with two sheets of tetrahedra. Its lowest layers are held at the bulk's places, and their cut bonds are capped with H. Its top was annealed with the learned potential PET-MAD-S 1.6, and r²SCAN+rVV10 then chose among several forms. Here its cell has 64 O, 32 Si, 17 H, Al, Cl and N in all, on 1.63 nm², which makes 0.61 of the added species per nm².", "definition": "A binding energy is the energy that takes one electron out of that atom's core shell, with the other electrons relaxed and the nuclei held, as in the main line of an X-ray photoelectron spectrum (XPS). It counts from the clean face's vacuum level, with the substrate's own lines held where they are on the clean face, as spectra are aligned in practice. A measured spectrum counts from the sample's Fermi level, and so lies several eV lower, so it's the distances between the lines here, the substrate's included, that compare with one. A shift is this line less the other, so that a positive one is a higher binding energy. Its initial-state part is the change in the depth of the shell's Kohn–Sham level without a hole, and its final-state part is the rest, which is negative where the hole is better screened. Satellites, multiplets and vibrations are left out.", "method": "Plane-wave PAW DFT in VASP 6.6.1, in r²SCAN, HSE06 and PBEsol, all on that one structure, with a cutoff of 450 eV, real-space projectors, Gaussian smearing of 0.05 eV, the Γ point, and the Coulomb kernel cut off across the vacuum. The PAW files are O, Si_GW, H, Al_GW, Cl_GW and N_GW. Each energy is the difference of two self-consistent total energies, with and without the hole (ΔSCF). The hole is spherical and has no spin, and the rest of the core is frozen. The runs have no spin. The electron leaves the slab. Our own classical correction turns the thin slab, with a hole in every cell, into a thick solid with one hole. It treats the hole as a charge in a layered dielectric (after Komsa and Pasquarello, Phys. Rev. Lett. 110, 095505, 2013), whose permittivity is the slab's own answer to a field in r²SCAN. With a hole the bands' fillings are held, with few or no empty bands, so VASP's warnings of too few bands and of their order are expected. The energy is minimised until a step gains under 3 meV, or for at most 16 steps (twice, if those still gain over 30), in PBEsol from the ground state's orbitals, and then in each other functional from the last one's. That aims at the state which grows out of the ground state, though where the hole pulls an empty level down, electrons can drift into it. Charges are Bader's, from critic2, and count the hole's own. They're only a rough guide to a shift, since a hole makes its atom's basin swell, and the border between two atoms of one element moves easily. So a species' gain of Bader electrons overstates what the hole draws from the slab, most of all where its atom is bonded to the surface. A bond here is a distance within about 0.4 Å of the sum of two covalent radii. For H that is 0.3 Å, so a line's fragment may be named without an H that bridges to the surface.", "scale": "The calculation gives only differences, so each functional is made to match one measured line of each element, which no shift depends on: Al 2p3/2 at 72.7 eV from the Fermi level in aluminium (as given by Preobrajenski et al., 2021), with HSE06 made to match r²SCAN on AlCl3 gas instead; Cl 2p3/2 at 207.39 eV in HCl gas (as given by Beach, 1985); N 1s at 405.52 eV in NH3 gas (as given by Jana and Herbert, 2023); O 1s at 539.9 eV in H2O gas (as given by Ozaki et al., 2016); Si 2p3/2 at 107.1 eV in SiH4 gas (our estimate from the 107.3 eV that Ozaki et al., 2016 give for Si 2p, which we take for the doublet's centre). ", "known_errors": "Our lab check was on OH, water and small molecules on oxides, half of them on TiO₂. r²SCAN missed 14 measured shifts between two lines of one element in one sample by 0.30 eV on average, or 11% of their mean size (HSE06 by 0.31 eV and PBEsol by 0.29 eV), and by 1.1 at most, and had the right sign in 14 of the 14 of 0.2 eV or more. It missed 4 distances between lines of unlike elements by 0.34 eV on average, or 0.16% (HSE06 by 0.26 eV and PBEsol by 0.53 eV), and by 0.5 at most. That met our own marks. It had no case like this one, with such a species on this sort of substrate, so these values' errors may be larger. The scale of Al is set in a metallic crystal, and carries over to other materials less well. On such scales r²SCAN's binding energies of gases were off from measurements by -0.1 to +0.1 eV for Sn, -1.2 to -0.3 eV for Ti, -1.1 to -0.3 eV for Cr, +0.3 to +0.4 eV for Fe and +0.2 to +0.9 eV for Co (at most 0.3%), and no other element was tested. A distance between such a line and another element's has that error too, and shifts between like compounds should be surer. On the molecules by which we chose the PAW files, r²SCAN's shifts differed on average from those of all-electron PySCF, whose whole core relaxes, by 0.15 eV for Al (6%; 6 molecules; 0.09 eV in the final-state part alone), 0.09 eV for Cl (3%; 7 molecules; 0.03 eV in the final-state part alone), 0.04 eV for N (1%; 8 molecules; 0.02 eV in the final-state part alone), 0.03 eV for O (2%; 8 molecules; 0.05 eV in the final-state part alone) and 0.18 eV for Si (7%; 6 molecules; 0.11 eV in the final-state part alone). In tests on a few insulators and semiconductors, a line moved by 0.03 eV on average and 0.16 at most with the holes twice as far apart, at the same coverage (21 holes, in PBEsol); by 0.03 eV on average and 0.10 at most with a thicker slab (9 holes, in PBEsol); by 0.01 eV on average and 0.08 at most with a finer k-mesh (15 holes, in PBEsol); by 0.03 eV on average and 0.13 at most with a cutoff of 600 eV and exact projectors (9 holes, in r²SCAN). Between our thin slabs of one compound, the distance of the substrate's own lines from each other varies by up to about 0.4 eV (0.7 in SrTiO₃). No shift of a surface species from a free molecule was checked against measurements, and such a one also has the error of the face's vacuum level. The lines are for this coverage, and include the field of the species in the other cells. In three PBEsol tests outside metals, a quarter of the coverage moved a line by 0.14 to 0.37 eV, or 14 to 27% of the species' change to the vacuum level. A line also depends on its structure: bonds 0.02 Å shorter moved one molecule's Hf 4f by 0.22 eV.", "substrate": {"about": "Its own lines are of a hole on one atom near the clean slab's middle, which is only 4 Å under its outermost atoms, moved by their initial-state shifts to the mean of that element's atoms there.", "binding_energy_eV": {"Si 2p3/2": {"r²SCAN": 108.64, "HSE06": 108.69, "PBEsol": 108.4}, "O 1s": {"r²SCAN": 537.97, "HSE06": 537.95, "PBEsol": 537.94}}, "electronic_permittivity_in_the_slab's_middle_in_r²SCAN": 2.2, "change_of_the_vacuum_level_from_the_clean_face's_in_r²SCAN_eV": -0.06}, "lines": [{"line": "Al 2p3/2", "atom": "Al1", "which_is": "Al in AlClH2N, bonded to N and Cl, and to 2 O of the surface", "atoms_like_it_with_itself": 1, "bond_lengths_ang": {"N": [1.82], "Cl": [2.14], "surface O": [1.71, 1.93]}, "height_over_the_clean_face's_outermost_heavy_atom_ang": 0.8, "binding_energy_eV": {"r²SCAN": 80.58, "HSE06": 80.55, "PBEsol": 80.38}, "shifts": [{"from": "free AlCl3's Al bonded to 3 Cl", "eV": {"r²SCAN": -2.06, "HSE06": -2.09, "PBEsol": -2.03}, "initial-state_part_in_r²SCAN_eV": -1.57, "final-state_part_in_r²SCAN_eV": -0.49}], "in_r²SCAN": {"bader_charge_without_and_with_the_hole_e": [2.45, 2.82], "species'_gain_of_bader_electrons_with_the_hole": 0.27, "correction_for_the_hole's_images_already_included_eV": 2.15}}, {"line": "Cl 2p3/2", "atom": "Cl2", "which_is": "Cl in AlClH2N, bonded to Al", "atoms_like_it_with_itself": 1, "bond_lengths_ang": {"Al": [2.14]}, "height_over_the_clean_face's_outermost_heavy_atom_ang": 2.1, "binding_energy_eV": {"r²SCAN": 205.06, "HSE06": 205.06, "PBEsol": 205.08}, "shifts": [{"from": "free AlCl3's Cl bonded to Al", "eV": {"r²SCAN": -1.37, "HSE06": -1.37, "PBEsol": -1.36}, "initial-state_part_in_r²SCAN_eV": -0.72, "final-state_part_in_r²SCAN_eV": -0.65}], "in_r²SCAN": {"bader_charge_without_and_with_the_hole_e": [-0.82, 0.03], "species'_gain_of_bader_electrons_with_the_hole": 0.12, "correction_for_the_hole's_images_already_included_eV": 2.25}}, {"line": "N 1s", "atom": "N3", "which_is": "N in AlClH2N, bonded to 2 H and Al", "atoms_like_it_with_itself": 1, "bond_lengths_ang": {"H": [1.01, 1.01], "Al": [1.82]}, "hydrogen_bonds": ["accepted from O, 1.72 Å from the H"], "height_over_the_clean_face's_outermost_heavy_atom_ang": 1.5, "binding_energy_eV": {"r²SCAN": 404.25, "HSE06": 404.26, "PBEsol": 404.32}, "shifts": [{"from": "free NH3's N bonded to 3 H", "eV": {"r²SCAN": -1.27, "HSE06": -1.26, "PBEsol": -1.2}, "initial-state_part_in_r²SCAN_eV": 0.41, "final-state_part_in_r²SCAN_eV": -1.68}], "in_r²SCAN": {"bader_charge_without_and_with_the_hole_e": [-1.57, -1.34], "species'_gain_of_bader_electrons_with_the_hole": 0.14, "correction_for_the_hole's_images_already_included_eV": 2.22}}, {"line": "O 1s", "atom": "O4", "which_is": "surface O bonded to H and Si, and to Al of the species", "atoms_like_it_with_itself": 1, "bond_lengths_ang": {"H": [0.97], "Si": [1.7], "species Al": [1.93]}, "height_over_the_clean_face's_outermost_heavy_atom_ang": 0.0, "binding_energy_eV": {"r²SCAN": 540.45, "HSE06": 540.44, "PBEsol": 540.32}, "shifts": [{"from": "the substrate's own line", "eV": {"r²SCAN": 2.47, "HSE06": 2.49, "PBEsol": 2.38}, "initial-state_part_in_r²SCAN_eV": 2.09, "final-state_part_in_r²SCAN_eV": 0.38}], "in_r²SCAN": {"bader_charge_without_and_with_the_hole_e": [-1.51, -0.92], "correction_for_the_hole's_images_already_included_eV": 2.05}}, {"line": "O 1s", "atom": "O5", "which_is": "surface O bonded to Si, and to Al of the species", "atoms_like_it_with_itself": 1, "bond_lengths_ang": {"Si": [1.59], "species Al": [1.71]}, "height_over_the_clean_face's_outermost_heavy_atom_ang": -0.4, "binding_energy_eV": {"r²SCAN": 537.04, "HSE06": 537.0, "PBEsol": 537.06}, "shifts": [{"from": "the substrate's own line", "eV": {"r²SCAN": -0.93, "HSE06": -0.95, "PBEsol": -0.88}, "initial-state_part_in_r²SCAN_eV": -0.87, "final-state_part_in_r²SCAN_eV": -0.06}], "in_r²SCAN": {"bader_charge_without_and_with_the_hole_e": [-1.62, -0.89], "correction_for_the_hole's_images_already_included_eV": 2.03}}], "agreement_of_the_functionals": {"shifts_whose_sign_they_agree_on": 5, "shifts_whose_sign_they_disagree_on": 0, "their_mean_span": "0.06 eV, or 4% of the shifts' mean size"}, "clean_face's_top_atoms'_binding_energies_in_r²SCAN_eV": ["O bonded to H and Si, 0.3 Å deep: 538.52", "O bonded to 2 Si, 1.3 Å deep: 538.13", "O bonded to 2 Si, 1.9 Å deep: 538.04", "O bonded to 2 Si, 2.9 Å deep: 537.98"], "structure": {"about": "In Å, with z along the outward normal. The atoms with lines are numbered, and the rest of the species and the slab's nearest atoms follow.", "cell_ang": [[12.857, 0.0, 0.0], [-2.052, 12.692, 0.0], [0.0, 0.0, 21.0]], "atoms": ["Al1 0.00 0.00 0.00", "Cl2 0.38 -1.68 1.27", "N3 -0.21 1.66 0.71", "O4 1.75 0.03 -0.81", "O5 -1.22 -0.32 -1.15", "H -0.76 1.70 1.57", "H 0.63 2.19 0.91", "H 2.23 -0.78 -0.58", "Si -1.59 -0.93 -2.58", "Si 2.17 0.75 -2.29", "H -1.25 2.64 -0.24", "O 0.83 1.58 -2.59", "O -1.12 0.14 -3.72", "O -0.79 -2.32 -2.78", "O 2.40 -0.45 -3.32", "O 3.44 1.70 -2.12", "O -3.15 -1.29 -2.81", "H 1.54 -3.44 -0.45", "O -1.93 3.21 -0.73", "Si -0.37 1.57 -3.69", "O 2.12 -3.25 -1.19"]}, "run_times": ["the ground state of a slab in VASP, in PBEsol and then r²SCAN and then HSE06, with its answer to a field (116 atoms): 1,125 s on 16 vCPUs (AMD EPYC).", "a core hole of a slab in VASP, in PBEsol and then r²SCAN and then HSE06, 5 runs (116 atoms): 561 to 790 s each on 16 vCPUs (AMD EPYC, Intel Xeon)."]}